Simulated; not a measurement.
{"what": "The passage of one Al atom through monolayer 1H-MoS₂ with a 21.8° tilt boundary of pentagons and heptagons, with S–S bonds.", "series": ["Metals through monolayer 1H-MoS₂ with a 21.8° tilt boundary of pentagons and heptagons, with S–S bonds (the metal changes)", "Al through openings in monolayer 1H-MoS₂ (the opening changes)"], "method": "Plane-wave PAW DFT in our DFT code, with a smooth cutoff about 450 eV, Gaussian smearing of 0.01 eV, a dipole correction and a search for lower electronic states at each minimum and top. Structures, and every value that names no other method, are from r²SCAN+rVV10 on Γ alone, at its own lattice constant. The values of HSE06+rVV10, rev-vdW-DF2, RPBE are single points at those structures, and not their own minima or saddles. HSE06's rVV10 has our DFT code's own fitted damping. RPBE has no dispersion. Each value under energies includes the change that r²SCAN+rVV10 gave on a Γ-centred 3×3 k-mesh. The periodic cell is neutral, with one guest, and the sheet free-standing, with no substrate, metal film or field. Energies are static, with no zero-point or thermal terms, and with collinear spin and no spin–orbit coupling.", "search": "The learned potential PET-MAD-S 1.6 proposed the structures: it dropped the atom on up to ten spots of each face (or of one, where they're alike) and put it at 16 random places in the sheet, all within 2.6 Å of the defect's middle, and relaxed 3 ways through, of which 1 had its minima relaxed in DFT. The minima and tops given here were then relaxed in r²SCAN+rVV10, with every atom free and the cell fixed, the tops by a climbing elastic band. The atom was also dropped into the widest channel in r²SCAN+rVV10 itself. The path is the lowest over all those hops, which may be joined through copies by symmetry. Hops that looked far lower than the highest weren't climbed. No path was tried on which the atom stays behind in place of one of the sheet's, so a lower route may exist.", "lab_check": "The barriers are unchecked, as we found no measured one for a metal's passage through a known opening. Against related measurements, mostly on supported sheets or bulk crystals, r²SCAN+rVV10 missed two of our marks. Taking a top under the free atom's energy plus 0.3 eV as passable, it gave 4 of 5 reported outcomes (3 of them inferred with DFT's help), but not the only one that was blocked, Au at bilayer silica. For K on graphene it gave a binding 46% (0.46 eV) stronger, and a height just over 7% lower, than those on graphite, against marks of 25% and 7%. It met our marks on 6 bond lengths in graphene's holes (1.2% off on average; 4 are EXAFS fits of N-doped carbon powders) and on adatoms' sites and magnetism (5 of 6 right, but not Co's site).", "known_errors": "The search can miss a lower path or minimum. A second one, with other random starts and twice the effort, moved 5 of 58 random cases' barriers by over 0.1 eV: one down by 0.4 eV (53%), and four up by 8 to 14%. Another learned potential led DFT to a barrier over 0.1 eV lower in 2 of 27 (by 4 to 5%), and to such a deeper minimum in 1 of 28 (by 7% of its binding). Cells about twice as large moved 10 barriers by 0.05 eV on average (1.5% of their mean, but 45% of the smallest), and their binding energies by up to 7%, though the cases that depend most on the k-mesh weren't among them. In 4 cases VASP, on the same structures, differed by up to 0.02 eV in the barrier (at most 8%) and up to 0.13 eV in the binding energy (29% of that one).", "definitions": "A minimum counts if the guest has pulled none of the sheet's atoms from its place and lies within 3.4 Å of the defect's axis, or else only where no other was found. A landing is the lowest such one that an atom dropped from that side relaxed into, which can lie within the sheet, or at which the proposed paths stopped at over 2.1 Å from the middle on that side, if the way from there has the same top. A barrier is the path's top over that landing, so it leaves out the energy to get away again afterwards. The binding energy is the free atom's and the empty sheet's, less that of the deepest minimum that counts, which needn't lie on the path. A height is over the sheet's middle plane, as that lies about the atom. The solid metal is fcc Al.", "empty_sheet": {"cell": "Mo40S80", "unstrained_lattice_constant_A": 3.172, "faces_are_alike": true, "widest_straight_channel_radius_to_the_nuclei_A": 2.02, "cell_moment_muB": {"r²SCAN+rVV10": 0.0, "HSE06+rVV10": 0.0, "rev-vdW-DF2": 0.0, "RPBE": 0.0}, "highest_filled_and_lowest_empty_level_from_the_upper_vacuum_eV": {"r²SCAN+rVV10": [-5.43, -5.31], "HSE06+rVV10": [-5.77, -5.17]}, "about": "The cell holds two opposed boundaries, 10.5 Å apart, and its sides were relaxed before the guest came. The second has the other element's like bonds, and the levels can be its."}, "free_atom_moment_muB": {"r²SCAN+rVV10": 1.0, "HSE06+rVV10": 1.0, "rev-vdW-DF2": 1.0, "RPBE": 1.0}, "outcome": "A trap lies on the path, out of which the atom has to climb about 1.7 eV in r²SCAN+rVV10, more than the barrier from above. The highest hop stays outside the sheet, on one face, so the crossing itself is easier than the barrier. In r²SCAN+rVV10 the opening holds the atom 2.6 eV more tightly than the perfect sheet does, so getting away costs more than passing.", "energies": {"barrier_from_above_eV": {"r²SCAN+rVV10": 0.29, "HSE06+rVV10": 0.29, "rev-vdW-DF2": 0.26, "RPBE": 0.3}, "binding_energy_eV": {"r²SCAN+rVV10": 4.17, "HSE06+rVV10": 4.44, "rev-vdW-DF2": 3.8, "RPBE": 3.22}, "top_over_the_free_atom_eV": {"r²SCAN+rVV10": -2.42, "HSE06+rVV10": -2.66, "rev-vdW-DF2": -2.3, "RPBE": -1.77}, "top_over_the_deepest_minimum_eV": {"r²SCAN+rVV10": 1.74, "HSE06+rVV10": 1.78, "rev-vdW-DF2": 1.5, "RPBE": 1.44}, "deepest_minimum_over_the_solid_metal_eV": {"r²SCAN+rVV10": -0.43}, "top_over_the_solid_metal_eV": {"r²SCAN+rVV10": 1.31}, "deepest_minimum_over_an_adatom_on_the_perfect_sheet_eV": {"r²SCAN+rVV10": -2.59, "HSE06+rVV10": -2.76, "rev-vdW-DF2": -2.3, "RPBE": -2.22}, "top_over_an_adatom_on_the_perfect_sheet_eV": {"r²SCAN+rVV10": -0.85, "HSE06+rVV10": -0.98, "rev-vdW-DF2": -0.8, "RPBE": -0.78}}, "agreement": {"barrier_from_above": "The 4 functionals span 0.04 eV (14% of r²SCAN+rVV10's value), and agree on the sign.", "binding_energy": "The 4 functionals span 1.22 eV (29% of r²SCAN+rVV10's value), and agree on the sign.", "top_over_the_free_atom": "The 4 functionals span 0.89 eV (37% of r²SCAN+rVV10's value), and agree on the sign."}, "landing_from_above": {"height_A": 3.32, "nearest_neighbours_A": {"S": [2.55, 2.57, 2.58]}, "guest_hirshfeld_moment_muB": 0.01, "guest_bader_charge_e": 1.02, "largest_move_of_a_sheet_atom_A": 0.1, "cell_moment_muB": {"r²SCAN+rVV10": 3.0, "HSE06+rVV10": 3.0, "rev-vdW-DF2": 2.78, "RPBE": 2.95}, "about_the_moments": "On the finer k-mesh r²SCAN+rVV10 gives the cell 1.0 μB, so these moments, and the splitting of any levels, come partly from the coarser one.", "highest_filled_and_lowest_empty_level_from_the_upper_vacuum_eV": {"r²SCAN+rVV10": [-5.4, -5.34], "HSE06+rVV10": [-5.7, -5.31]}}, "deepest_minimum": {"height_A": 0.01, "nearest_neighbours_A": {"S": [2.26, 2.26, 2.26, 2.26], "Mo": [2.67, 2.67, 2.8, 2.8]}, "guest_hirshfeld_moment_muB": 0.0, "guest_bader_charge_e": 2.16, "sheet_bonds_opened": ["S–S from 2.07 to 2.87 Å", "S–S from 2.07 to 2.86 Å"], "largest_move_of_a_sheet_atom_A": 0.4, "cell_moment_muB": {"r²SCAN+rVV10": 3.0, "HSE06+rVV10": 3.0, "rev-vdW-DF2": 1.0, "RPBE": 2.08}, "about_the_moments": "On the finer k-mesh r²SCAN+rVV10 gives the cell 1.0 μB, so these moments, and the splitting of any levels, come partly from the coarser one.", "highest_filled_and_lowest_empty_level_from_the_upper_vacuum_eV": {"r²SCAN+rVV10": [-5.62, -5.53], "HSE06+rVV10": [-5.96, -5.48]}}, "top_of_the_path": {"height_A": 3.48, "nearest_neighbours_A": {"S": [2.5, 2.56]}, "guest_hirshfeld_moment_muB": 0.01, "guest_bader_charge_e": 0.96, "largest_move_of_a_sheet_atom_A": 0.11, "cell_moment_muB": {"r²SCAN+rVV10": 3.0, "HSE06+rVV10": 3.0, "rev-vdW-DF2": 2.86, "RPBE": 2.99}, "about_the_moments": "On the finer k-mesh r²SCAN+rVV10 gives the cell 1.0 μB, so these moments, and the splitting of any levels, come partly from the coarser one.", "highest_filled_and_lowest_empty_level_from_the_upper_vacuum_eV": {"r²SCAN+rVV10": [-5.33, -5.27], "HSE06+rVV10": [-5.62, -5.24]}, "energy_of_bending_the_sheet_alone_eV": 0.14}, "path": {"about": "From above to below, in r²SCAN+rVV10, without the finer mesh. Energies count from the landing from above, and the images' include the smearing's entropy.", "steps": [{"minimum_eV": 0.0, "height_A": 3.32, "nearest_neighbours_A": {"S": [2.55, 2.57, 2.58]}}, {"hop": "climbed", "top_eV": 0.29, "images_height_A": [3.32, 3.49, 3.48, 3.29, 3.12], "images_eV": [0.0, 0.19, 0.29, 0.24, 0.18], "images_cell_moment_muB": [3.0, 3.0, 3.0, 3.0, 3.0]}, {"minimum_eV": 0.18, "height_A": 3.12, "nearest_neighbours_A": {"S": [2.6, 2.6, 2.75, 2.75]}}, {"hop": "climbed", "top_eV": 0.29, "images_height_A": [3.12, 2.81, 2.19, 1.61, 1.24], "images_eV": [0.18, 0.29, -0.07, -0.68, -0.85], "images_cell_moment_muB": [3.0, 3.0, 3.0, 3.0, 3.0]}, {"minimum_eV": -0.85, "height_A": 1.24, "nearest_neighbours_A": {"S": [2.2, 2.2, 2.45], "Mo": [2.76, 2.77, 2.77]}}, {"hop": "climbed", "top_eV": -0.81, "images_height_A": [1.24, 1.08, 0.48, 0.12, 0.01], "images_eV": [-0.85, -0.81, -1.19, -1.41, -1.44], "images_cell_moment_muB": [3.0, 1.7, 3.0, 3.0, 3.0]}, {"minimum_eV": -1.44, "height_A": 0.01, "nearest_neighbours_A": {"S": [2.26, 2.26, 2.26, 2.26], "Mo": [2.67, 2.67, 2.8, 2.8]}}, {"hop": "climbed", "top_eV": -0.81, "images_height_A": [0.01, -0.12, -0.48, -1.08, -1.25], "images_eV": [-1.44, -1.41, -1.19, -0.82, -0.85], "images_cell_moment_muB": [3.0, 3.0, 3.0, 3.0, 3.0]}, {"minimum_eV": -0.85, "height_A": -1.25, "nearest_neighbours_A": {"S": [2.2, 2.2], "Mo": [2.76, 2.77, 2.77]}}, {"hop": "climbed", "top_eV": 0.29, "images_height_A": [-1.25, -1.57, -2.25, -2.81, -3.12], "images_eV": [-0.85, -0.72, -0.05, 0.29, 0.18], "images_cell_moment_muB": [3.0, 3.0, 3.0, 3.0, 3.0]}, {"minimum_eV": 0.18, "height_A": -3.12, "nearest_neighbours_A": {"S": [2.6, 2.6, 2.75, 2.75]}}, {"hop": "a copy of another by symmetry", "top_eV": 0.29, "images_height_A": [-3.12, -3.29, -3.48, -3.49, -3.32], "images_eV": [0.18, 0.24, 0.29, 0.19, 0.0], "images_cell_moment_muB": [3.0, 3.0, 3.0, 3.0, 3.0]}, {"minimum_eV": 0.0, "height_A": -3.32, "nearest_neighbours_A": {"S": [2.55, 2.57, 2.58]}}], "crosses_this_far_from_the_axis_A": 1.3}, "structures": {"about": "Cartesian positions in Å, from r²SCAN+rVV10, of the guest and of 24 of the sheet's atoms about its way.", "cell": [[16.932, 0.0, 0.0], [0.0, 20.971, 0.0], [0.0, 0.0, 17.0]], "empty": ["Mo -0.55 2.23 0.00", "S -1.19 3.98 1.54", "S -1.19 3.98 -1.54", "S -1.87 1.04 1.67", "S -1.87 1.04 -1.67", "S 1.22 1.80 1.53", "S 1.22 1.80 -1.53", "Mo 2.41 3.28 0.00", "S 1.80 5.01 1.56", "Mo -0.55 -2.23 0.00", "S 1.22 -1.80 1.53", "S 1.22 -1.80 -1.53", "S -1.87 -1.04 1.67", "S -1.87 -1.04 -1.67", "S -1.19 -3.98 1.54", "S -1.19 -3.98 -1.54", "S -4.79 0.00 1.56", "S -4.79 0.00 -1.56", "Mo 2.41 -3.28 0.00", "Mo -3.67 1.41 0.00", "Mo 1.90 0.00 0.00", "S 3.68 0.00 1.56", "S 3.68 0.00 -1.56", "Mo -3.67 -1.41 0.00"], "landing_from_above": ["Al -0.48 2.32 3.34", "Mo -0.59 2.31 0.02", "S -1.22 4.06 1.60", "S -1.21 4.03 -1.53", "S -1.85 1.01 1.59", "S -1.83 1.07 -1.64", "S 1.24 1.77 1.53", "S 1.21 1.77 -1.48", "Mo 2.41 3.31 0.01", "S 1.80 5.04 1.58", "Mo -0.55 -2.30 0.01", "S 1.25 -1.81 1.52", "S 1.24 -1.80 -1.51", "S -1.80 -1.10 1.68", "S -1.81 -1.03 -1.62", "S -1.19 -4.03 1.56", "S -1.19 -4.02 -1.55", "S -4.75 0.00 1.57", "S -4.74 -0.01 -1.58", "Mo 2.43 -3.30 0.00", "Mo -3.67 1.43 -0.01", "Mo 1.98 -0.05 0.01", "S 3.73 -0.02 1.58", "S 3.72 -0.01 -1.58", "Mo -3.64 -1.41 0.01"], "deepest_minimum": ["Al -1.27 0.00 0.01", "Mo -0.56 2.58 0.00", "S -1.18 4.27 1.56", "S -1.18 4.26 -1.56", "S -1.81 1.44 1.67", "S -1.81 1.43 -1.66", "S 1.24 1.86 1.50", "S 1.24 1.86 -1.50", "Mo 2.43 3.35 0.00", "S 1.82 5.09 1.56", "Mo -0.56 -2.58 0.00", "S 1.24 -1.86 1.50", "S 1.23 -1.86 -1.50", "S -1.81 -1.44 1.67", "S -1.81 -1.43 -1.66", "S -1.18 -4.27 1.56", "S -1.18 -4.27 -1.55", "S -4.65 0.00 1.57", "S -4.65 0.00 -1.56", "Mo 2.43 -3.35 0.00", "Mo -3.63 1.50 0.00", "Mo 1.93 0.00 0.00", "S 3.68 0.00 1.57", "S 3.68 0.00 -1.57", "Mo -3.64 -1.50 0.00"], "top_of_the_path": ["Al -0.09 1.01 3.49", "Mo -0.60 2.33 0.01", "S -1.22 4.04 1.58", "S -1.21 4.04 -1.55", "S -1.85 1.04 1.62", "S -1.84 1.07 -1.64", "S 1.23 1.76 1.50", "S 1.22 1.76 -1.48", "Mo 2.41 3.30 0.00", "S 1.79 5.03 1.57", "Mo -0.54 -2.29 0.01", "S 1.25 -1.81 1.53", "S 1.25 -1.81 -1.51", "S -1.81 -1.08 1.67", "S -1.81 -1.03 -1.62", "S -1.19 -4.03 1.56", "S -1.18 -4.02 -1.55", "S -4.75 0.00 1.58", "S -4.74 0.00 -1.58", "Mo 2.43 -3.30 0.01", "Mo -3.67 1.43 -0.01", "Mo 1.99 -0.06 0.01", "S 3.74 -0.01 1.59", "S 3.72 -0.02 -1.58", "Mo -3.64 -1.41 0.00"]}, "run_times": ["relaxation with r²SCAN+rVV10 in our DFT code (3 atoms): 6 s on 8 vCPUs (AMD EPYC).", "starting structures, relaxed by the learned potential PET-MAD-S 1.6 (120 atoms): 83 s on 4 vCPUs (AMD EPYC).", "relaxation with r²SCAN+rVV10 in our DFT code (120 atoms): 51 s on 16 vCPUs (AMD EPYC).", "r²SCAN+rVV10 relaxations in our DFT code, with searches for lower electronic states, 9 runs (120 to 121 atoms): 254 to 1,021 s each on 16 vCPUs (AMD EPYC).", "a search for resting places and paths, by the learned potential PET-MAD-S 1.6 (121 atoms): 1,000 s on 8 vCPUs (Intel Xeon).", "r²SCAN+rVV10 climbing elastic band in our DFT code, with a search for lower electronic states at its top, 5 runs (121 atoms): 1,665 to 5,964 s each on 16 vCPUs (AMD EPYC, Intel Xeon).", "single points in our DFT code, with searches for lower electronic states, by r²SCAN+rVV10, rev-vdW-DF2, RPBE, 5 runs (1 to 121 atoms): 148 to 3,836 s each on 16 vCPUs (AMD EPYC, Intel Xeon).", "HSE06+rVV10 single point in our DFT code, started from r²SCAN+rVV10's, with searches for lower electronic states, 5 runs (1 to 121 atoms): 21 to 192 s each on one H200.", "single points in our DFT code, with searches for lower electronic states, by r²SCAN+rVV10 (120 atoms): 622 s on 16 vCPUs (AMD EPYC).", "r²SCAN+rVV10 relaxation of the solid metal in our DFT code (1 atoms): 6 s on 8 vCPUs (AMD EPYC)."]}